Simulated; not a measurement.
{"formula": "Ir0.75Rh0.25O2", "space_group": "P4_2/mnm", "property": "random alloy", "of": {"alloy": "Ir1-xRhxO2", "x": 0.25}, "method": {"name": "r²SCAN on a special quasirandom cell of 60 atoms, at 0 K and without the entropy of mixing", "program": "The DFT code, and icet 4.0 for the arrangement", "known_error": "We have no test on such alloys, and in our tests on eight alloys of two metals, the mixing energy missed the measured or fitted one by 17 meV per atom on average, and by 48 in Cu–Au."}, "notes": ["The distances are means over each shared site's 6 nearest atoms.", "The formation energy is relative to fcc Ir, fcc Rh and O₂ molecules."], "structure": {"cell": {"a": 4.489, "c": 3.142}, "sites": [[{"Ir": 0.75, "Rh": 0.25}, "2a", 0, 0, 0], ["O", "4f", 0.308, 0.308, 0]], "relaxed_in": "r²SCAN", "starting_structure": "one between the relaxed IrO2 and RhO2, both begun in the structure of IrO2, which is a measured one from the Crystallography Open Database"}, "values": {"mixing_energy_meV_per_atom": -13.4, "interaction_parameter_eV_per_shared_site": -0.214, "formation_energy_eV_per_atom": -0.964, "net_spin_moment_μB_per_atom": 0.0, "density_g_per_cm3": 10.59, "volume_Å3_per_atom": 10.55, "volume_above_vegards_law_percent": 0.0, "mean_nearest_neighbour_distances_Å": {"Ir–O": 1.97, "Rh–O": 1.99}}, "ground_state": {"method": "r²SCAN", "program": "dft", "energy_above_hull_meV_per_atom": 1}, "notes_on_the_results": {"notes": ["Among measured and predicted phases the hull is of IrO2 (P4_2/mnm) and RhIrO4 (Cmmm), and lies 14 meV per atom below the end members in this structure, from which the mixing energy is taken.", "The mixing energy takes the end members on the cell's own k-points, and would be −13.1 meV per atom with them on their usual meshes. In our tests on small cells of metals, the k-points left errors of up to 4 meV per atom in the mixing energy.", "The cell's spins were started in the ferromagnetic order that was found for RhO2. No other start was tried, so a lower state may exist, and a real alloy's spins may be disordered. The mixing energy is taken from each end member's own lowest state, which for IrO2 has no moments.", "The structure is the supercell's average, in IrO2's symmetry, and the atoms lie up to 0.02 Å from its sites. A learned potential took the relaxation's first steps, and DFT finished it."]}, "run_times": {"this_property": ["r²SCAN single point, 10 runs: from 3 s (6 atoms, 432 k-points, light settings) to 11 s (12 atoms, 216 k-points, spin-polarised, light settings) on 4 vCPUs, summing to 68 s.", "r²SCAN single point (12 atoms, 216 k-points, spin-polarised, light settings): 6 s on 16 vCPUs (AMD EPYC).", "r²SCAN relaxation, 2 runs (6 atoms, 588 k-points, spin-polarised): 7 s (5 steps) and 7 s (6 steps) on 16 vCPUs (AMD EPYC).", "r²SCAN single point with band energies (6 atoms, 648 k-points, bands at 312 k-points): 10 s on 4 vCPUs (Intel Xeon).", "r²SCAN single point with density of states (6 atoms, 441 k-points, 3,528-point k-mesh for the density of states): 6 s on 4 vCPUs (AMD EPYC).", "r²SCAN+SOC single point with density of states (6 atoms, 441 k-points, 3,528-point k-mesh for the density of states): 8 s on 16 vCPUs (AMD EPYC).", "The learned potential PET-MAD, first guess at the structure, which DFT may not use (6 atoms): 14 s on 4 vCPUs (Intel Xeon).", "r²SCAN single point, 10 runs: from 4 s (6 atoms, 432 k-points, light settings) to 15 s (6 atoms, 1,408 k-points) on 4 vCPUs (AMD EPYC), summing to 89 s.", "r²SCAN single point, 5 runs: from 8 s (12 atoms, 216 k-points, spin-polarised, light settings) to 9.2 min (60 atoms, 168 k-points, spin-polarised) on 16 vCPUs (AMD EPYC), summing to 10 min.", "r²SCAN relaxation, 2 runs (6 atoms, 588 k-points): 8 s (6 steps) and 11 s (spin-polarised, 5 steps) on 4 vCPUs (AMD EPYC).", "r²SCAN relaxation, 3 runs (spin-polarised, 4 steps): from 15 s (12 atoms, 704 k-points) to 9.8 min (60 atoms, 80 k-points) on 16 vCPUs (AMD EPYC), summing to 19 min.", "r²SCAN single point with band energies (6 atoms, 1,408 k-points, bands at 328 k-points, spin-polarised): 8 s on 16 vCPUs (AMD EPYC).", "The learned potential PET-OMat, relaxations of the shaken end members, with the choice of their supercell (60 atoms): 27 s on 4 vCPUs (Intel Xeon).", "icet and the learned potential PET-OMat, search for a special quasirandom structure, and its relaxation to start DFT from (60 atoms): 20 s on 4 vCPUs (Intel Xeon).", "Together these used 8.3 vCPU-hours.", "Of these, the runs added for a random alloy's supercell (methods run: r²SCAN, a learned potential) used 8.3 vCPU-hours.", "A calculation may also rest on runs that weren't added for it.", "Its runs, timed or not, include those on its pure end members."]}}